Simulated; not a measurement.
{"formula": "K2Hg7", "space_group": "P-3m1", "property": "surface energy and work function", "of": {"face": "(1 0 -1 0)", "termination": "Hg, with K at 0.19 Å beneath it as cut"}, "method": {"name": "r²SCAN on a slab", "program": "dft", "known_error": "In our r²SCAN tests, work functions were 0.2 eV too low on average and up to 0.7 (37 faces of 16 crystals), and five elements' mean surface energies within 21% of measurement; compounds' are untested."}, "notes": ["The surface stress is rough: in our test on one face of a metal, it went from 0.8 to 1.9 N/m with the mesh and the thickness.", "The cut breaks 18.2 K–Hg (3.61 to 3.68 Å) and 9.1 Hg–Hg (3.16 Å) bonds per nm², for the two new faces together.", "The slab is bare and stoichiometric. A learned potential (PET-OMat) chose its cut and starting positions, from which r²SCAN relaxed it. A reconstruction may have been missed, and no other thickness was tried.", "The values leave out spin–orbit coupling."], "caution": "Some of these results are doubtful; see the notes after them.", "values": {"surface_energy_J_per_m2": 0.26, "work_function_eV": 2.84, "tensile_surface_stress_averaged_over_directions_N_per_m": 0.1, "outer_atoms_move_out_from_slab_middle_A": {"Hg": -0.18}}, "structure": {"cell": {"a": 6.967, "c": 6.304}, "sites": [["K", "2d", "1/3", "2/3", 0.1628], ["Hg", "1a", 0, 0, 0], ["Hg", "6i", 0.1822, 0.8178, 0.6693]], "relaxed_in": "r²SCAN", "starting_structure": "a calculated one from the Materials Project", "slab": {"atoms": 27, "thickness_A": 18.1, "surface_cell": {"a": 6.3, "b": 6.97, "gamma": 90.0}}}, "ground_state": {"method": "r²SCAN", "program": "dft", "energy_above_hull_meV_per_atom": 0, "magnetic_order": "none"}, "notes_on_the_results": {"notes": ["The atoms of so soft a crystal can stay where the learned potential left them, with forces under the limit, so the outer atoms' moves are unsure.", "Another cut of this face gives 0.32 J/m²."]}, "run_times": {"this_property": ["The learned potential PET-OMat, first guess at the structure, which DFT may not use (9 atoms): 9 s on 4 vCPUs (AMD EPYC).", "The learned potential PET-OMat, screening and relaxations of candidate slabs, 3 runs (at most 112 atoms): from 65 s (1 face) to 4.2 min (12 faces) on 16 vCPUs (AMD EPYC), summing to 6.4 min.", "r²SCAN relaxation in a fixed cell, 6 runs (cell with vacuum): from 19 s (18 atoms, 36 k-points, 4 steps) to 2.4 min (54 atoms, 18 k-points, 9 steps) on 16 vCPUs (AMD EPYC), summing to 6.5 min.", "r²SCAN single point, 11 runs: from 14 s (9 atoms, 704 k-points) to 96 s (54 atoms, 40 k-points, cell with vacuum) on 16 vCPUs (AMD EPYC), summing to 9.2 min.", "Together these used 5.9 vCPU-hours.", "These runs were for 6 cuts of its faces together."]}}